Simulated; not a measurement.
{"formula": "Cu3SeCl2", "space_group": "Cc", "property": "Bader charges", "method": {"name": "r²SCAN, with Bader's analysis of the density", "program": "our DFT code", "known_error": "In our tests on over 100 crystals, our DFT code's and VASP's mean charges of an element differed by 0.01 e in the median, and by about 0.3 e at most, in perchlorates, where our DFT code's match a calculation with all the electrons."}, "notes": ["A Bader charge is not an oxidation state: in a salt it's usually smaller, and in an alloy it also counts how the atoms share the space.", "Our own script averages the atoms' charges, and gives any maximum of the density on a bond between two like atoms of a non-metal or metalloid to those atoms.", "Electrons between the atoms, as in an electride, count as an atom's unless the density has a maximum there.", "The remaining notes are on the crystal's structure and ground state.", "r²SCAN binds monovalent Cu in halides too weakly against divalent Cu and the metal, by 0.3 to 0.5 eV for each Cu atom in our tests against measurement. So it makes the real CuCl, CuBr and CuI unstable, and halides with less Cu too stable."], "values": {"mean_charges_e": {"Cu": 0.61, "Se": -0.59, "Cl": -0.62}, "mean_basin_volumes_Å3": {"Cu": 14.5, "Se": 27.1, "Cl": 24.5}}, "structure": {"cell": {"a": 6.711, "b": 11.567, "c": 6.531, "beta": 109.15}, "sites": [["Cu", "4a", 0, 0.0824, 0], ["Cu", "4a", 0.0009, 0.2475, 0.5057], ["Cu", "4a", 0.0202, 0.4162, 0.9957], ["Se", "4a", 0.3819, 0.4181, 0.1233], ["Cl", "4a", 0.3779, 0.0821, 0.1171], ["Cl", "4a", 0.3805, 0.2462, 0.6208]], "relaxed_in": "r²SCAN", "starting_structure": "a calculated one from the Alexandria database"}, "ground_state": {"method": "r²SCAN", "program": "our DFT code", "energy_above_hull_meV_per_atom": 50, "magnetic_order": "none"}, "run_times": {"this_property": ["Our DFT code, r²SCAN single point with Bader charges (12 atoms, 448 k-points): 66 s on 16 vCPUs (Intel Xeon)."]}}